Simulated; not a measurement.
{"formula": "AgBr", "space_group": "Fm-3m", "property": "a calculation that gave no result", "of": "the paramagnet's gap, local moments and mass enhancement, from its d electrons' repulsion", "method": {"name": "DFT+DMFT, starting from the crystal as relaxed in r²SCAN", "program": "Quantum ESPRESSO 7.5", "settings": {"double_counting": "following", "kelvin": 600, "anion_u": true}, "in_general": "Dynamical mean-field theory solves open d shells' density–density repulsion by quantum Monte Carlo, without magnetic order, spin–orbit coupling or correlations between atoms. It starts from DFT, with a fixed U lowering anions' p levels. U is from linear response (±0.5 eV), and J 70% of the atom's. Gaps are mostly within 1 eV of measurement (Fe₂O₃'s is nearly doubled), γ within about threefold. Some Mott insulators stay metallic. Its bands are r²SCAN's, or PBEsol's if that loop fails, lets a d count run away or loses a high spin. In our tests its gaps on r²SCAN's and PBEsol's bands differed by up to about 0.8 eV, either way. On r²SCAN's its γ was lower in 9 of 10 metals, typically by 15%, and so further below measurement in 8. On r²SCAN's bands over a third of the high-spin oxides of Mn, Fe and Co didn't settle, and so got no values. On PBEsol's, the fluoride MnF₂'s gap is 2 to 4 eV too narrow. Quantum ESPRESSO gives the bands and U. TRIQS gives the orbitals and lattice sums, and w2dynamics the Monte Carlo, which TRIQS repeats. Our own scripts run the loop, fit the self-energy, and derive gaps, masses and γ."}, "notes": ["Its times may leave out other runs that it had begun."], "structure": {"cell": {"a": 5.785}, "sites": [["Ag", "4a", 0, 0, 0], ["Br", "4b", 0.5, 0.5, 0.5]], "relaxed_in": "r²SCAN", "starting_structure": "a measured one from the Crystallography Open Database"}, "notes_on_the_results": {"notes": ["In PBEsol without spin, the d shell of Ag has under 0.25 states in the nearest 1.5 eV of the filled bands or of the empty ones. That is this method's cut-off, so it finds no open shell to correlate."]}, "run_times": {"this_calculation": ["Quantum ESPRESSO, PBEsol ground state with its orbital projections (2 atoms): 4 s on 16 vCPUs (AMD EPYC)."]}}